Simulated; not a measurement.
{"formula": "Mg5CrSe6", "space_group": "C2/m", "property": "magnetic ground state among collinear orders", "method": {"name": "r²SCAN", "program": "dft", "known_error": "On insulators without a U in our tests, it told rightly whether a magnet has a net moment or is an antiferromagnet in 124 of 135, missed measured ordered moments by 0.4 μB on average, and gave an order to 9 of 22 that really have none. Its competing phases and elements may have used any of our builds. Put on one zero, their energies agreed within 0.13 meV per atom in nine of ten, but about one magnetic run in fifty ended in another state."}, "notes": ["The moments are spins alone, and a site's is that within a sphere whose radius is about 0.4 of its atom's shortest bond.", "r²SCAN puts the magnetic metals Cr, Fe and Co too low in energy beside many of their compounds, so this crystal's energy above the hull may be too high."], "caution": "Some of these results are doubtful; see the notes after them.", "values": {"magnetic_order": "antiferromagnetic", "kind_of_order_is_decided_in_this_method": true, "net_moment_μB_per_formula_unit": 0.0, "site_moments_μB": {"Cr": [3.56, -3.56]}, "list_of_orders": [{"order": "the ground state's order (spins opposed in half of the Cr–Cr pairs at 6.65 Å and all at 6.70 Å)", "energy_meV_per_magnetic_atom": -1.7}, {"order": "spins opposed in half of the Cr–Cr pairs at 6.65 Å and half at 6.70 Å", "energy_meV_per_magnetic_atom": -1.7}, {"order": "spins opposed in half of the Cr–Cr pairs at 6.65 Å and none at 6.70 Å", "energy_meV_per_magnetic_atom": -0.7}, {"order": "parallel spins", "energy_meV_per_magnetic_atom": 0}, {"order": "spins opposed in all of the Cr–Cr pairs at 6.65 Å and half at 6.70 Å", "energy_meV_per_magnetic_atom": 3.5}]}, "structure": {"cell": {"a": 6.655, "b": 11.627, "c": 6.652, "beta": 108.62}, "sites": [["Mg", "2a", 0, 0, 0], ["Mg", "4g", 0, 0.3332, 0], ["Mg", "4h", 0, 0.1682, 0.5], ["Cr", "2d", 0, 0.5, 0.5], ["Se", "4i", 0.2593, 0, 0.741], ["Se", "8j", 0.2543, 0.3341, 0.7522]], "relaxed_in": "r²SCAN", "starting_structure": "a calculated one from the Alexandria database"}, "ground_state": {"method": "r²SCAN", "program": "dft", "energy_above_hull_meV_per_atom": 45}, "notes_on_the_results": {"notes": ["By their coarse meshes of k-points, the list's energies can be several meV off.", "Spins are opposed in half of the Cr–Cr pairs at 6.65 Å and in all at 6.70 Å. With its spins parallel, the net moment is 4.00 μB per formula unit, which counts the spin outside the spheres too.", "This is the lowest state found from six collinear starts. The list's distances and energies, per Cr, are from rougher runs with fewer k-points, on the structure relaxed from parallel spins. With the full k-points, and relaxed only where that promised a gain, this state lies 2.4 meV per Cr below parallel spins. Relaxing this order promised next to no gain, so its structure is the one to which the parallel start relaxed. The list leaves out further states, from +1.9 up. In the list, the state at 0 is a metal.", "Without a U, the gap in r²SCAN of a compound with moments on an open d shell can be several times too narrow."]}}